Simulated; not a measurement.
{"formula": "C13H18N2O3Sn", "space_group": "P-1", "property": "Mössbauer parameters", "of": {"nucleus": "119Sn"}, "method": {"name": "r²SCAN+rVV10", "program": "dft", "known_error": "In our tests its isomer shifts missed 27 measured ones by 0.12 mm/s on average, and its splittings were typically a quarter off, and too large for tin(II)."}, "notes": ["The parameters are for atoms at rest. Velocities are for the γ ray of 23.87 keV. The splitting has the sign of eQVzz, for the excited level's tabulated quadrupole moment Q of −132 mb (Stone, IAEA, INDC(NDS)-0833, 2021).", "The isomer shift is against CaSnO₃ or SnO₂, from the density at the nucleus by a straight line that is fitted to the measured shifts of 27 sites. How well it ranks similar crystals hasn't been tested.", "Spin–orbit coupling is left out, which can move the gradients at and beside Sn. In our tests it moved some heavy elements' by next to nothing, and Bi's in Bi₂Se₃ by over half.", "The remaining notes are on the crystal's structure and ground state.", "In a crystal of molecules, the gap in r²SCAN+rVV10 was typically 35 to 45% narrower than by G₀W₀ in our tests."], "values": {"sites": {"Sn": {"isomer_shift_mm_per_s": 1.54, "quadrupole_splitting_mm_per_s": 4.24, "Vzz_1e21_V_per_m2": -51.0, "asymmetry": 0.14, "Vzz_axis": "towards a neighbouring C"}}}, "structure": {"cell": {"a": 8.155, "b": 9.479, "c": 10.121, "alpha": 63.44, "beta": 69.72, "gamma": 76.83}, "sites": [["N", "2i", 0.1366, 0.1833, 0.502], ["N", "2i", 0.2179, 0.2203, 0.3468], ["H", "2i", 0.0205, 0.4497, 0.1246], ["H", "2i", 0.0596, 0.5394, 0.6943], ["H", "2i", 0.1066, 0.3792, 0.8573], ["H", "2i", 0.0598, 0.9755, 0.2061], ["H", "2i", 0.0781, 0.0531, 0.3722], ["H", "2i", 0.1167, 0.2545, 0.669], ["H", "2i", 0.1366, 0.6764, 0.2136], ["H", "2i", 0.1627, 0.9526, 0.9537], ["H", "2i", 0.2111, 0.677, 0.029], ["H", "2i", 0.2215, 0.8606, 0.6408], ["H", "2i", 0.257, 0.6457, 0.4385], ["H", "2i", 0.2788, 0.5991, 0.8581], ["H", "2i", 0.3265, 0.8412, 0.3457], ["H", "2i", 0.3664, 0.5828, 0.6802], ["H", "2i", 0.3574, 0.8823, 0.7317], ["H", "2i", 0.4055, 0.1054, 0.7493], ["H", "2i", 0.4491, 0.8678, 0.5526], ["H", "2i", 0.4698, 0.6753, 0.4296], ["Sn", "2i", 0.3715, 0.4353, 0.2166], ["C", "2i", -0.0049, 0.5291, 0.1827], ["C", "2i", 0.1725, 0.28, 0.5465], ["C", "2i", 0.1593, 0.6027, 0.1504], ["C", "2i", 0.1625, 0.0449, 0.1119], ["C", "2i", 0.1736, 0.1393, 0.2918], ["C", "2i", 0.2203, 0.0313, 0.9733], ["C", "2i", 0.2373, 0.1474, 0.1382], ["C", "2i", 0.3576, 0.1183, 0.8576], ["C", "2i", 0.3497, 0.8226, 0.6635], ["C", "2i", 0.3711, 0.2427, 0.0197], ["C", "2i", 0.3681, 0.7164, 0.3698], ["C", "2i", 0.3755, 0.6438, 0.7464], ["C", "2i", 0.4317, 0.2207, 0.8798], ["O", "2i", 0.2656, 0.3982, 0.4629], ["O", "2i", 0.4421, 0.3454, 0.0334], ["O", "2i", 0.4331, 0.6933, 0.2295]], "relaxed_in": "r²SCAN+rVV10", "starting_structure": "a measured one from the Crystallography Open Database"}, "ground_state": {"method": "r²SCAN+rVV10", "program": "dft", "energy_above_hull_meV_per_atom": 219, "magnetic_order": "none"}, "notes_on_the_results": {"notes": ["By Löwdin's projections, Sn's valence shell holds 1.10 s and 1.56 p electrons, of which the p orbital along the axis of Vzz holds 0.67 electrons, and the two across it 0.44 each on average. These counts move charge from anions to cations, so they compare only between sites with like neighbours, and to about 0.03 electron. In our tests such counts followed large changes of a gradient, but not always those of about 10%. In a few test crystals an s electron was worth about +3.6 mm/s of shift, and a p electron −0.4.", "The remaining notes are on the crystal's structure and ground state.", "Its volume ends 8% smaller than in the measured structure from which it began. The calculation leaves out thermal and zero-point expansion."]}, "run_times": {"this_property": ["r²SCAN+rVV10 single point with electric field gradients (74 atoms, 64 k-points): 64 s on 16 vCPUs (Intel Xeon).", "r²SCAN+rVV10 single point (74 atoms, 64 k-points): 26 s on 16 vCPUs (AMD EPYC).", "Together these used 24 vCPU-minutes."]}}